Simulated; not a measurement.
{"formula": "BAs", "space_group": "F-43m", "property": "band gap under pressure", "method": {"name": "r²SCAN, from cells of slightly less and more volume with the shape and atoms relaxed, at 0 K", "program": "dft", "known_error": "In our tests of r²SCAN on nine mostly stiff crystals without moments, the gap's dE/d ln V was on average 1.0 eV from the measured one and its dE/dP 7 meV per GPa, though a soft crystal's error per GPa can be many times that."}, "notes": ["The remaining notes are on the crystal's structure and ground state.", "The gap in r²SCAN is typically 20 to 30% too narrow, by our tests."], "structure": {"cell": {"a": 4.784}, "sites": [["B", "4a", 0, 0, 0], ["As", "4c", 0.25, 0.25, 0.25]], "relaxed_in": "r²SCAN", "starting_structure": "a measured one from the Crystallography Open Database"}, "values": {"gap_slope_with_pressure_meV_per_GPa": -7.1, "gap_slope_with_log_volume_eV": 1.0, "least_direct_gap_slope_with_log_volume_eV": -1.13, "hydrostatic_bulk_modulus_GPa": 141}, "measured": ["The measured bulk modulus is 148 GPa, at room temperature, from the elastic constants, on single crystals (Mahat et al., Physical Review Materials, 2021).", "Crystals usually soften as they warm, so a modulus that is measured at room temperature tends to lie below the true one at 0 K.", "Measured: bulk modulus 148 GPa (zinc blende).", "Measured: bulk modulus 142 GPa (cubic, single crystal)."], "ground_state": {"method": "r²SCAN", "program": "dft", "energy_above_hull_meV_per_atom": 19, "band_gap_eV": 1.38, "magnetic_order": "none"}, "notes_on_the_results": {"notes": ["With 2% less and more volume (steps of 0.02 in ln V), and the shape and atoms relaxed, the pressure changes by +2.93 and −2.70 GPa, which is a bulk modulus of 141 GPa.", "The r²SCAN gap changes by −20 meV when squeezed and by +20 meV when stretched, so dE/d ln V is 1.00 eV and dE/dP is −7.1 meV per GPa.", "The least direct gap changes by +23 meV when squeezed and by −22 meV when stretched, so its dE/d ln V is −1.13 eV and its dE/dP is 8.0 meV per GPa."]}, "run_times": {"this_property": ["r²SCAN relaxation in a fixed cell, 3 runs (2 atoms, 11×11×11 k-mesh, 1 step): 4 to 5 s each on 4 vCPUs, summing to 14 s.", "r²SCAN single point with band energies, 3 runs (2 atoms, 7×7×7 k-mesh, bands at 49 k-points): 1 to 3 s each on 4 vCPUs, summing to 6 s.", "Together these used 80 vCPU-seconds."]}}